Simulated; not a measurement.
{"formula": "Ca2PdPt3Ga4", "space_group": "P-4m2", "property": "relaxed structure and formation energy", "method": {"name": "r²SCAN", "program": "our DFT code", "known_error": "On alloys and other crystals with few anions or none in our tests, it missed measured formation enthalpies by 0.05 eV per atom and volumes by 1.5% on average. Its competing phases and elements may have used any of our builds. Put on one zero, their energies agreed within 0.13 meV per atom in nine of ten, but about one magnetic run in fifty ended in another state."}, "notes": ["A learned potential took the relaxation's first steps, and DFT finished it. No distortion of lower symmetry was looked for, except any that an order of spins or orbitals brings, so the crystal may be unstable against one.", "The values with spin–orbit coupling rest on a further run, with no atom moved. All the others leave it out. In our tests on six compounds, our DFT code and VASP differed by 0.01 eV per atom on average in the coupling's effect on the formation energy.", "The hull is built from a list of measured and predicted phases of these elements, in the same method. Most of those were relaxed by a learned potential and then loosely by DFT, which in a few left the potential's cell as it was.", "In our tests the cohesive energies of 22 transition metals missed by 0.4 eV per atom on average, and a compound carries its elements' errors in proportion.", "The states at the Fermi level are averaged over about 0.1 eV.", "A label such as Pt1 counts that element's sites, in the structure's order.", "The formation energy is relative to fcc Ca, fcc Pd (ferromagnetic in r²SCAN, unlike the real metal; the moments lower that metal by about 10 meV per Pd atom), fcc Pt and α-Ga.", "Our list of phases has no other structure of this formula, so none was compared."], "values": {"formation_energy_eV_per_atom": -0.925, "energy_above_hull_meV_per_atom": 0, "cohesive_energy_eV_per_atom": 4.59, "band_gap_eV": 0.0, "states_at_fermi_level_per_eV_per_atom": 0.48, "unenhanced_sommerfeld_coefficient_mJ_per_K2_per_mol_of_atoms": 1.12, "density_g_per_cm3": 9.35, "volume_Å3_per_atom": 18.66, "magnetic_order": "none", "formation_energy_with_spin_orbit_eV_per_atom": -0.909, "band_gap_with_spin_orbit_eV": 0.0, "states_at_fermi_level_with_spin_orbit_per_eV_per_atom": 0.45, "dimensions_of_bonding": 3, "is_polar": false, "nearest_neighbours_Å": {"Pt–Ga": 2.48, "Pd–Ga": 2.52, "Ca–Pt": 3.19}, "neighbours": {"Ca": "6 Pt (4 at 3.19 and 2 at 3.40 Å), 8 Ga (4 at 3.23 and 4 at 3.37 Å) and 2 Pd at 3.40 Å", "Pd": "4 Ga at 2.52 Å, 4 Pt at 2.96 Å and 4 Ca at 3.40 Å [distorted cuboctahedron]", "Pt1": "4 Ga at 2.52 Å, 4 Pd at 2.96 Å and 4 Ca at 3.40 Å [distorted cuboctahedron]", "Pt2": "5 Ga (1 at 2.48 and 4 at 2.54 Å) and 4 Ca at 3.19 Å", "Ga1 and Ga2": "4 Pt at 2.54 Å, 4 Ga at 2.96 Å and 4 Ca at 3.37 Å [distorted cuboctahedron]", "Ga3": "3 Pt (1 at 2.48 and 2 at 2.52 Å), 2 Pd at 2.52 Å and 4 Ca at 3.23 Å"}, "lowest_mixture_of_other_formulas": [{"formula": "CaPt2Ga2", "space_group": "P4/nmm", "share_of_atoms": 0.5, "formation_energy_eV_per_atom": -0.955, "structure_is_from": "OQMD"}, {"formula": "CaPdPtGa2", "space_group": "P4/nmm", "share_of_atoms": 0.5, "formation_energy_eV_per_atom": -0.886, "structure_is_from": "OQMD"}], "energy_above_that_mixture_meV_per_atom": -5}, "structure": {"cell": {"a": 4.188, "c": 10.636}, "sites": [["Ca", "2g", 0, 0.5, 0.2515], ["Pd", "1a", 0, 0, 0], ["Pt", "1b", 0.5, 0.5, 0], ["Pt", "2g", 0, 0.5, 0.6358], ["Ga", "1c", 0.5, 0.5, 0.5], ["Ga", "1d", 0, 0, 0.5], ["Ga", "2g", 0, 0.5, 0.8689]], "relaxed_in": "r²SCAN", "before_relaxation": {"source": "a calculated one from the Alexandria database", "space_group": "P-4m2", "cell": {"a": 4.33, "c": 10.303}, "sites": [["Ca", "2g", 0, 0.5, 0.2482], ["Pd", "1a", 0, 0, 0], ["Pt", "1b", 0.5, 0.5, 0], ["Pt", "2g", 0, 0.5, 0.6326], ["Ga", "1c", 0.5, 0.5, 0.5], ["Ga", "1d", 0, 0, 0.5], ["Ga", "2g", 0, 0.5, 0.8728]]}}, "notes_on_the_results": {"notes": ["No lower state came from starting with parallel spins."]}, "run_times": {"relaxation_and_ground_state": ["The learned potential PET-MAD, first guess at the structure, which DFT may not use (10 atoms): 10 s on 4 vCPUs (AMD EPYC).", "Our DFT code, r²SCAN single point, 5 runs (10 atoms): from 14 s (196 k-points, light settings) to 28 s (486 k-points) on 4 vCPUs (AMD EPYC), summing to 1.8 min.", "Our DFT code, r²SCAN relaxation (10 atoms, 196 k-points, 7 steps): 37 s on 4 vCPUs (AMD EPYC).", "Our DFT code, r²SCAN relaxation (10 atoms, 486 k-points, 6 steps): 22 s on 16 vCPUs (AMD EPYC).", "Our DFT code, r²SCAN single point with band energies (10 atoms, 256 k-points, bands at 126 k-points): 18 s on 16 vCPUs (AMD EPYC).", "Our DFT code, r²SCAN single point with density of states (10 atoms, 147 k-points, 1,176-point k-mesh for the density of states): 33 s on 4 vCPUs (AMD EPYC).", "Our DFT code, r²SCAN+SOC single point with density of states (10 atoms, 147 k-points, 1,176-point k-mesh for the density of states): 38 s on 16 vCPUs (AMD EPYC).", "Together these used 33 vCPU-minutes."]}}